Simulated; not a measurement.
{"material": "amorphous Hf₇₃La₂₁Ti₆ oxide", "nominal_atomic_percent": {"Hf": 25.22, "La": 7.25, "O": 65.46, "Ti": 2.07}, "how_its_cells_were_made": "The learned potential PET-MAD-S 1.6 cooled 6 melts of about 100 atoms (starting temperature 4200 to 4500 K) at 93 to 99 K/ps, with its pressure corrected to DFT's, to 45% of their starting temperature, and then to 300 K in a few ps. VASP, in r²SCAN+rVV10 without spin, then relaxed each glass's atoms and volume at 0 K. Springs kept the hot anions from pairing. So fast a quench leaves more disorder than a real glass has, and the composition may really crystallise or unmix.", "cell": "Number 2 of 6. One cell's values scatter about the glass's.", "atoms_in_the_cell": {"Hf": 25, "La": 6, "O": 63, "Ti": 2}, "structure": {"method": "A learned potential's quench, last relaxed in r²SCAN+rVV10 by our DFT code.", "cubic_cell_side_angstrom": 10.731, "positions_angstrom": {"Hf": [[8.96, 7.83, 1.09], [0.14, 5.36, 3.98], [2.51, 2.02, 4.28], [3.38, 6.3, 9.41], [8.25, 8.75, 8.24], [2.39, 7.2, 6.3], [7.67, 5.57, 3.04], [5.32, 2.33, 2.54], [8.9, 4.17, 6.36], [3.44, 0.67, 7.27], [8.62, 2.24, 3.1], [10.42, 1.34, 7.72], [5.1, 8.0, 1.48], [7.46, 9.82, 2.99], [6.25, 2.81, 7.69], [7.85, 0.83, 5.87], [1.77, 7.73, 1.77], [10.72, 10.48, 2.37], [1.46, 3.95, 7.06], [5.19, 9.12, 9.01], [9.9, 4.66, 0.96], [4.32, 3.18, 10.16], [3.57, 0.25, 0.61], [3.43, 9.67, 3.79], [0.58, 1.95, 10.66]], "La": [[6.02, 8.0, 5.78], [10.15, 8.74, 5.34], [7.8, 1.08, 10.54], [1.18, 9.38, 9.29], [6.98, 5.64, 9.41], [4.1, 5.2, 4.19]], "O": [[5.4, 9.25, 3.22], [8.27, 2.14, 7.63], [3.65, 6.62, 2.16], [8.26, 9.82, 1.06], [0.14, 5.13, 6.07], [6.96, 3.62, 2.76], [1.11, 5.8, 1.99], [2.76, 4.69, 10.54], [1.38, 0.18, 0.79], [10.35, 6.26, 10.55], [9.01, 0.46, 4.0], [10.17, 8.0, 8.5], [3.2, 0.25, 5.23], [2.72, 1.99, 10.54], [0.81, 2.86, 8.74], [4.34, 2.18, 8.34], [5.04, 7.19, 10.33], [6.02, 1.41, 6.3], [5.32, 9.69, 0.32], [4.73, 4.84, 8.95], [1.21, 8.62, 6.81], [3.43, 10.3, 9.35], [2.94, 5.21, 6.21], [9.75, 1.35, 1.54], [9.27, 10.46, 6.97], [0.95, 3.43, 1.22], [0.11, 8.68, 1.01], [6.15, 6.18, 4.17], [8.21, 2.68, 5.03], [1.45, 0.39, 7.66], [1.53, 5.81, 8.29], [3.33, 9.13, 1.69], [1.9, 4.0, 3.69], [6.43, 7.75, 8.08], [9.7, 3.9, 2.85], [7.2, 9.83, 5.05], [8.81, 5.37, 4.74], [9.18, 5.18, 8.2], [2.24, 7.58, 10.53], [9.56, 6.41, 2.57], [6.97, 1.04, 2.51], [6.99, 10.23, 8.87], [3.68, 7.97, 4.97], [1.48, 9.21, 3.29], [4.2, 3.82, 1.68], [6.49, 3.09, 9.69], [7.09, 7.64, 2.13], [0.93, 1.07, 3.58], [8.38, 7.87, 6.46], [2.54, 2.46, 6.26], [5.15, 1.62, 0.57], [9.34, 8.93, 3.1], [6.92, 4.51, 6.98], [3.66, 7.59, 7.91], [7.96, 5.4, 0.92], [8.12, 7.72, 10.0], [10.12, 0.56, 9.58], [9.48, 3.16, 10.54], [4.43, 2.89, 4.21], [10.55, 2.77, 6.33], [3.68, 0.88, 2.7], [4.76, 9.89, 7.19], [1.14, 6.96, 4.53]], "Ti": [[2.37, 4.48, 1.57], [10.5, 6.26, 8.77]]}}, "density": {"method": "The volume that VASP's r²SCAN+rVV10 gave after the learned potential's quench.", "known_error": "It was 4% from the measured density (root mean square) in 45 oxide glasses and dense films.", "g_per_cm3": 8.6}, "thermal_conductivity": {"method": "Calculated by the harmonic theory of Allen and Feldman, in r²SCAN+rVV10 without spin, by our plane-wave PAW DFT code. That relaxed the cell's atoms again at its volume, to 0.003 eV/Å, and found its force constants by perturbation theory, at 500 eV and Γ. They were interpolated to 4×4×4 wavevectors, with the long-ranged forces of the Born charges. A mode's diffusivity sums its couplings to the others by the heat flux, and we gave that sum's delta function a Gaussian's standard deviation of 1.1 meV, which is four spacings of the lower half of the modes. The modes have Bose–Einstein statistics, and the structure is frozen at every temperature. Anharmonicity, the long free paths of sound waves, any electrons' heat and a film's interfaces are left out.", "known_error": "It usually reads low, and it failed its check on films. For about 55 bulk oxide glasses at room temperature, it gave a median 0.8 of the measured value, and 0.65 to 1.1 for eight in ten. About a quarter of those were measured as diffusivities, which we multiplied by our own heat capacities. For 19 oxide and nitride films the median was 0.8 too, but that range was 0.5 to 1.6, and it predicted the changes between one laboratory's films no better than assuming none. In–Zn and In–Ga–Zn oxides read 0.45 to 0.75, and no oxide of Hf or Zr could be checked. Other temperatures are nearly unchecked, and the cold values can be much lower still, as Si₃N₄'s was at 100 K.", "cautions": ["Some of these results are doubtful; see the notes after them."], "at_300_k_w_per_m_k": 0.838, "along_x_y_and_z_at_300_k_w_per_m_k": [0.82, 0.866, 0.828], "by_temperature_w_per_m_k": {"100 K": 0.41, "150 K": 0.569, "200 K": 0.69, "250 K": 0.777, "300 K": 0.838, "400 K": 0.914, "500 K": 0.955, "600 K": 0.98}, "notes_on_the_results": {"cautions": ["In this cell, some interpolated modes away from Γ are imaginary, and are left out."]}}, "dielectric_response": {"method": "Perturbation theory in r²SCAN+rVV10 by our DFT code, on a shifted 2×2×2 mesh, with the ions' part from the harmonic modes at Γ. One soft mode can dominate that part in a cell.", "known_error": "These weren't themselves checked against measurements. In 356 oxide cells both constants were a median 2% above those of a method in VASP, whose static constant erred by about 25% against measured oxides. That one was 1.6 to 1.8 times too high for five of nine films with much La or Zr, and only 0.4 to 0.6 of the four highest measured constants, those of Nb₂O₅, SrTa₂O₆, LaLuO₃ and a bismuth borate.", "electronic_dielectric_constant": 4.43, "static_dielectric_constant": 22.8, "mean_born_charges_e": {"Hf": 4.93, "La": 4.36, "O": -2.51, "Ti": 4.48}}, "run_times": ["r²SCAN+rVV10 relaxation, perturbation theory with a field and Allen–Feldman sums in our DFT code (96 atoms): 731 s on 16 vCPUs (AMD EPYC)."]}